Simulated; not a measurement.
{"formula": "Ga2AlCrO6", "space_group": "R3", "property": "lattice thermal conductivity", "of": {"temperature_K": 300}, "method": {"name": "the phonons' Boltzmann equation with three-phonon, four-phonon and isotope scattering but none by spins, and wave-like tunnelling between branches, on forces from r²SCAN+U", "program": "The DFT code, phono3py 4.13 and FourPhonon 1.3, with our own scripts for the force constants", "known_error": "In our test of r²SCAN near 300 K on 44 crystals that are bonded in three dimensions, it lay typically 13% above single crystals' measured values and 50% above polycrystals', and one in ten was off by a factor of 2. None of those was a metal or a magnet, or held hydrogen."}, "notes": ["Ga and Al are ordered here on sites with like surroundings, over which a real sample may mix them at random. The conductivity is the ordered model's. Scattering by disorder is left out, so the disordered alloy's may be several times lower, above all where it mixes unlike masses.", "The conductivity is a mean over directions, for the perfect lattice as it is at 0 K, whether or not that survives to this temperature.", "The force constants were fitted to the forces in 70 randomly displaced supercells, with Born charges found by perturbation theory with PBEsol+U, on the crystal as relaxed in that, with a U of 2.8 eV on Cr.", "The strongest bonds set the cubic forces' share, which says little of a loosely held atom.", "The carriers' medians are weighted by the heat that each mode carries, and that of the free path needn't be the product of the other two. These medians follow whichever modes still carry the heat, so more scattering can raise them.", "Branches are counted from the lowest at each wavevector.", "The phonons' mesh has 1,089 wavevectors, and a listed mode's share of the heat is that of all its equivalent wavevectors together. The modes nearest Γ also stand for the longer waves that the mesh misses, so their shares, and those of the lowest frequencies, depend on the mesh.", "Tunnelling between branches is in the conductivity, and is left out of the shares of the heat and of the medians.", "An element's sites are numbered in the order in which the structure lists them.", "The heat capacity and the diffusivity too are the vibrations' alone.", "Wavevectors q are in the reciprocal axes of the conventional cell.", "The remaining notes are on the crystal's structure and ground state.", "In our tests on oxides, the gap in r²SCAN with a U missed measured ones by 0.5 eV on average, and was about as often too wide as too narrow.", "r²SCAN+U can choose the wrong magnetic order, or give one to a crystal that really has none."], "values": {"conductivity_W_per_m_K": 16, "conductivity_by_axis_W_per_m_K": {"a": 15, "b": 15, "c": 17}, "isotopically_pure_conductivity_W_per_m_K": 16, "conductivity_in_100_nm_grains_W_per_m_K": 8.3, "conductivity_by_axis_within_one_100_nm_grain_W_per_m_K": {"a": 8.1, "b": 8.1, "c": 8.6}, "frequency_below_which_heat_is_carried_in_100_nm_grains_cm-1": {"50%": 120, "90%": 290}, "percent_of_heat_by_the_lowest_three_branches_in_100_nm_grains": 79, "lattice_thermal_diffusivity_mm2_per_s": 5.0, "isochoric_heat_capacity_MJ_per_m3_K": 3.12, "heat_carriers": {"median_free_path_nm": 80, "median_speed_km_per_s": 4.6, "median_lifetime_ps": 15, "percent_of_heat_capacity_that_carries_half_the_heat": 0.5}, "frequency_below_which_heat_is_carried_cm-1": {"50%": 88, "90%": 188}, "percent_of_heat_by_frequency_cm-1": {"0 to 50": 8, "50 to 100": 51, "100 to 150": 24, "150 to 200": 7, "200 to 250": 2, "250 to 300": 3, "over 300": 5}, "percent_of_heat_by_branch": {"1": 21, "2": 35, "3": 33, "4": 2, "5": 1, "6": 1, "7 to 30": 8}, "modes_that_carry_the_most_heat": [{"branch": 3, "at": "q = (1/11, 0, 0)", "equivalent_wavevectors": 6, "frequency_cm-1": 62, "speed_km_per_s": 8.6, "lifetime_ps": 53, "percent_of_heat": 10.0}, {"branch": 3, "at": "q = (0, 0, 1/3)", "equivalent_wavevectors": 2, "frequency_cm-1": 69, "speed_km_per_s": 8.1, "lifetime_ps": 80, "percent_of_heat": 6.1}, {"branch": 2, "at": "q = (1/11, 0, 1/3)", "equivalent_wavevectors": 6, "frequency_cm-1": 53, "speed_km_per_s": 4.8, "lifetime_ps": 81, "percent_of_heat": 4.9}, {"branch": 2, "at": "q = (1/11, 0, 0)", "equivalent_wavevectors": 6, "frequency_cm-1": 36, "speed_km_per_s": 5.0, "lifetime_ps": 62, "percent_of_heat": 4.0}, {"branch": 3, "at": "q = (1/11, 0, 1/3)", "equivalent_wavevectors": 6, "frequency_cm-1": 91, "speed_km_per_s": 8.0, "lifetime_ps": 18, "percent_of_heat": 2.9}, {"branch": 2, "at": "q = (0, 1/11, 1/3)", "equivalent_wavevectors": 6, "frequency_cm-1": 54, "speed_km_per_s": 4.8, "lifetime_ps": 44, "percent_of_heat": 2.6}, {"branch": 1, "at": "q = (0, 1/11, 1/3)", "equivalent_wavevectors": 6, "frequency_cm-1": 50, "speed_km_per_s": 4.7, "lifetime_ps": 39, "percent_of_heat": 2.3}, {"branch": 3, "at": "q = (0, 1/11, 1/3)", "equivalent_wavevectors": 6, "frequency_cm-1": 89, "speed_km_per_s": 7.7, "lifetime_ps": 15, "percent_of_heat": 2.2}], "heat_capacity_weighted_anharmonic_linewidth_percent_of_frequency": 1.3, "cubic_forces_at_classical_thermal_displacements_percent_of_harmonic": 13, "four_phonon_percent_of_heat_carrying_phonons_scattering": 4, "tunnelling_percent_of_conductivity": 2}, "structure": {"cell": {"a": 4.935, "c": 13.35}, "sites": [["Ga", "3a", 0, 0, 0], ["Ga", "3a", 0, 0, 0.4992], ["Al", "3a", 0, 0, 0.2069], ["Cr", "3a", 0, 0, 0.7055], ["O", "9b", 0.0292, 0.3488, 0.2741], ["O", "9b", 0.0373, 0.6712, 0.7772]], "relaxed_in": "r²SCAN+U (U = 1 eV on Cr)", "starting_structure": "a calculated one from the Alexandria database"}, "ground_state": {"method": "r²SCAN+U", "program": "dft", "energy_above_hull_meV_per_atom": 20, "magnetic_order": "antiferromagnetic"}, "notes_on_the_results": {"notes": ["The forces are those of the antiferromagnetic state that was calculated, at 0 K. Its spins then have less symmetry than the crystal, so the fit averages the force constants over their domains, and misses the harmonic forces by 0.5%. Heat that the spins carry is left out, and so is their scattering of phonons. That scattering would lower the lattice's part, above all where the spins are disordered. In our test at 300 K, MnF₂, MnO and MnTe, and NiO and Fe₂O₃ with a U, came out at 0.7 to 1.4 times their measured conductivities, but Cr₂O₃ at 3.4 times.", "The conductivity would be 4% higher without four-phonon scattering, and unchanged in the relaxation-time approximation.", "Our own correction for the longest sound waves, which phono3py's mesh samples poorly, gives 16% of the conductivity.", "The grains' walls are taken to scatter every phonon. The conductivity in grains includes 0.35 W/(m K) of tunnelling, which was calculated again with the walls' scattering added to the modes' widths. The values by axis within one grain include tunnelling.", "By the fitted force constants, the lowest optical mode at Γ is 190 cm⁻¹, moving the atoms mostly along c, with 82% of its kinetic energy on Ga (46% on Ga1 and 37% on Ga2); and the lowest mode of the waves that double the cell, at q = (0, 1/2, 1), is 145 cm⁻¹, with 67% of its kinetic energy on Ga (37% on Ga2 and 30% on Ga1), 16% on O and 12% on Cr. A mode can be low because its atoms are heavy, so these shares needn't show which atom is held most loosely.", "A separate calculation of its harmonic spectrum, by frozen waves, found no imaginary mode at its own wavevectors."]}, "run_times": {"this_property": ["Drawing of randomly displaced supercells: 3 s on 4 vCPUs (AMD EPYC).", "r²SCAN+U single point, 74 runs (spin-polarised): from 13 s (60 atoms, 2×2×2 k-mesh) to 78 s (100 atoms, 2×2×2 k-mesh) on 16 vCPUs, summing to 31 min.", "PBEsol+U single point (20 atoms, 60 k-points, spin-polarised): 28 s on 4 vCPUs (AMD EPYC).", "PBEsol+U single point (20 atoms, 224 k-points, spin-polarised): 31 s on 16 vCPUs (Intel Xeon).", "PBEsol+U relaxation (20 atoms, 60 k-points, spin-polarised, 5 steps): 18 s on 16 vCPUs (AMD EPYC).", "PBEsol+U single point with band energies, 3 runs (20 atoms, 224 k-points, spin-polarised): from 22 s (bands at 15 k-points) to 58 s (bands at 192 k-points) on 16 vCPUs (AMD EPYC), summing to 1.7 min.", "PBEsol+U DFPT permittivity and Born charges with their ground state (20 atoms, 60 k-points, further k-points of its own for the field's response, spin-polarised): 38 s on 16 vCPUs (AMD EPYC).", "phono3py and FourPhonon, phonon Boltzmann transport with three-phonon scattering and randomly sampled four-phonon processes, after a fit of force constants to given forces (10 atoms, 1,089 three-phonon q-points): 5.3 min on 16 vCPUs (AMD EPYC).", "Together these used 11 vCPU-hours."]}}